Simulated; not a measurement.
{"formula": "Ni2RuZn", "space_group": "P4/mmm", "property": "optical response and colour of a metal", "method": {"name": "r²SCAN", "program": "dft", "known_error": "In our tests on 21 metals, its reflectance near 633 nm missed the measured one by 4 percentage points in the median, but by 19 to 28 in copper, TiN and AuAl₂, and in an earlier test by 38 in VN."}, "notes": ["The spectrum is that of independent particles, without local fields or spin–orbit coupling. The free electrons' damping isn't calculated, but taken as 0.1 eV. The transitions between bands are smeared by 0.1 eV, and their lifetimes, which would smooth peaks and dips, are left out.", "A reflectance is a flat surface's at normal incidence, and the colour is that of its mirror reflection in daylight. They and ε are means over polarisations. The film is free-standing and has that mean ε, and the sunlight is AM1.5G. The sphere is far smaller than the wavelength, and a value for a range is a mean over photon energy.", "These are the figures of the magnetic order that is given, and can change much with that order. The plasma energy and colour can be far off if the moments are false.", "The lowest plasmon is taken as the first energy at which ε₁ rises through zero with an ε₂ under 2, or under 5 if that zero is sharp. The strongest peak of energy loss can lie far higher. Over 8 eV ε₁ often grazes zero, so the plasmon can be many eV wide, and another zero could have counted. Its energy hasn't been tested against measurement."], "caution": "The crystal's structure or ground state is in some doubt; see the notes after the results.", "structure": {"cell": {"a": 2.586, "c": 7.098}, "sites": [["Ni", "2g", 0, 0, 0.2523], ["Ru", "1c", 0.5, 0.5, 0], ["Zn", "1d", 0.5, 0.5, 0.5]], "relaxed_in": "r²SCAN", "starting_structure": "a calculated one from the Alexandria database"}, "values": {"unscreened_plasma_energy_of_free_electrons_eV": 5.25, "least_unscreened_plasma_energy_over_polarisations_eV": 3.39, "polarisation_of_plasmon_and_onset": "across c", "lowest_plasmon_eV": 12.44, "interband_onset_eV": null, "reflectance_percent": {"450 nm": 67, "550 nm": 68, "633 nm": 66, "650 nm": 66}, "permittivity_at_633_nm": {"ε1": -9.0, "ε2": 33}, "interband_ε2": {"0.5 eV": 99, "0.75 eV": 80, "1 eV": 59, "1.25 eV": 44, "1.5 eV": 34, "2 eV": 33, "3 eV": 15, "5 eV": 7.1}, "plasmonic_quality_−ε1/ε2_at_633_nm": 0.27, "colour_CIELAB": {"L*": 86, "a*": 0, "b*": 1, "C*": 1}, "sunlight_absorbed_by_an_opaque_piece_percent": 29, "daylight_through_a_10_nm_film_percent": 14, "width_of_hyperbolic_range_eV": 0.0, "absorption_of_a_small_sphere_in_water_um2_per_um3": {"400 to 700 nm": 11, "700 to 1350 nm": 3.3}, "mean_interband_ε2_from_800_to_2500_nm": 61}, "ground_state": {"method": "r²SCAN", "program": "dft", "energy_above_hull_meV_per_atom": 92, "magnetic_order": "antiferromagnetic", "kind_of_order_is_decided_in_this_method": false}, "notes_on_the_results": {"notes": ["The free electrons' plasma energy is 5.25 eV (6.0 across c and 3.4 along c). The plasmon is given for light polarised across c, where the crystal conducts best. With the transitions between bands, the lowest plasmon lies at 12.44 eV, where that polarisation's ε₁ rises through zero and ε₂, with the free electrons' part, is 1.6.", "For light polarised across c, the ε₂ of the transitions between bands is already over 1 at 0.3 eV, the lowest energy that is looked at, so no onset is given. A clear window, in which it stays under 1 just above the plasmon, is looked for only where the plasmon lies under 5 eV.", "At 633 nm, depending on the polarisation, it reflects 66% across c and 68% along c, a contrast of 3 points by the unrounded values.", "The absorption of a small sphere of it in water has no strong, clear peak between 0.5 and 5 eV, but rises to 74 μm² per μm³ by 5 eV. The sphere's plasmon needs ε₁ near −3.5 and a small ε₂.", "From 0.61 eV to 0.82 eV, ε₁ is negative for one polarisation and positive for another. But to count as hyperbolic it has to be larger in size than ε₂ in both, and no such range is 0.05 eV wide. Within that stretch it comes nearest at 0.72 eV, where ε is −63 + 81i across c and 9.5 + 103i along c.", "The remaining notes are on the crystal's structure and ground state.", "The magnetic order is undecided, since the lowest states are too close to rank with confidence. DFT often gives a metal weak moments that the real one lacks, so this one's may not be real.", "The ground state leaves out spin–orbit coupling, which is strong on Ru, and can change or remove the moments, and with them the order and any gap."]}, "run_times": {"this_property": ["r²SCAN single point with independent-particle optics (8 atoms, 2,166 k-points, 1,083-point k-mesh for the optics, 129 bands, k·p interpolation between the k-points, spin-polarised): 3.5 min on 16 vCPUs (Intel Xeon)."]}}